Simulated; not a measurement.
{"formula": "Na2CePmS4", "space_group": "P2/m", "property": "band gap", "method": {"name": "HSE06, without phonons or spin–orbit coupling", "program": "our DFT code", "known_error": "We have no test on such magnets, and in our tests on 44 magnetic insulators of 3d metals HSE06 missed the measured gap by 0.7 eV on average."}, "notes": ["Real 4f levels can lie within the gap, and absorb light below it.", "Coordinates of k are in the reciprocal axes of the conventional cell.", "The remaining notes are on the crystal's structure and ground state.", "Pm is calculated as trivalent, with its 4f electrons held in the core, so their moment and levels are left out. Its PAW file is pslibrary's, regenerated with an added f projector that was set by agreement with VASP.", "r²SCAN leaves the 4f electron of trivalent Ce at the Fermi level, which can make an insulator a metal. A partly filled 4f shell has several states in r²SCAN, and a calculation can end in one that is up to 0.1 eV per atom above the lowest.", "r²SCAN can choose the wrong magnetic order, or give one to a crystal that really has none."], "caution": "The crystal's structure or ground state is in some doubt; see the notes after the results.", "structure": {"cell": {"a": 7.044, "b": 4.129, "c": 7.154, "beta": 109.76}, "sites": [["Na", "1a", 0, 0, 0], ["Na", "1f", 0, 0.5, 0.5], ["Ce", "1e", 0.5, 0.5, 0], ["Pm", "1g", 0.5, 0, 0.5], ["S", "2m", 0.265, 0, 0.7522], ["S", "2n", 0.2659, 0.5, 0.2579]], "relaxed_in": "r²SCAN", "starting_structure": "a calculated one from the Alexandria database"}, "values": {"band_gap_eV": 2.79, "gap_type": "direct", "valence_top_at": "zone-boundary point k = (0.5, 0.5, −0.5)", "conduction_bottom_at": "zone-boundary point k = (0.5, 0.5, −0.5)", "least_direct_gap_eV": 2.79}, "ground_state": {"method": "r²SCAN", "program": "our DFT code", "energy_above_hull_meV_per_atom": 0, "band_gap_eV": 0.7, "magnetic_order_without_the_4f_moments_of_Pm": "ferromagnetic", "kind_of_order_is_decided_in_this_method": false}, "notes_on_the_results": {"notes": ["Both edges belong to the majority spin.", "The valence bands are as high at the zone-boundary point k = (0, 0.5, 0.5), to within 0.01 eV.", "The remaining notes are on the crystal's structure and ground state.", "The magnetic order is undecided, since the lowest states are too close to rank with confidence.", "The gap depends on the order: in r²SCAN and on the same k-points, another state, with opposed spins and no net moment, has a gap that is 0.08 eV wider."]}, "run_times": {"this_property": ["Our DFT code, HSE06 single point with band energies (8 atoms, 45 k-points, bands at 8 k-points, spin-polarised): 5.0 min on 16 vCPUs (Intel Xeon)."]}}